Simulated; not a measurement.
{"formula": "La5Cu4As4O4Cl2", "space_group": "I4/mmm", "property": "plasma frequency and Fermi velocity", "method": {"name": "r²SCAN", "program": "The DFT code and BoltzTraP2 26.3.1", "known_error": "In our tests on 28 metals, its plasma frequencies missed the measured ones by 13% in the median and were mostly too high, most of all in the magnets Fe and FeSn, at 1.7 and 2.6 times the measured."}, "notes": ["BoltzTraP2 interpolated the bands from 3099 irreducible k-points. The sums over the Fermi surface are at 300 K, without spin–orbit coupling. The plasma frequency is Drude's, unscreened. All electrons are taken to have one mean free path λ, which isn't calculated. Correlations that make electrons heavier are left out."], "caution": "Some of these results are doubtful; see the notes after them.", "structure": {"cell": {"a": 4.108, "c": 41.934}, "sites": [["La", "2a", 0, 0, 0], ["La", "4e", 0, 0, 0.1959], ["La", "4e", 0, 0, 0.3619], ["Cu", "8g", 0, 0.5, 0.0648], ["As", "4e", 0, 0, 0.0955], ["As", "4e", 0, 0, 0.4689], ["O", "8g", 0, 0.5, 0.1669], ["Cl", "4e", 0, 0, 0.2719]], "relaxed_in": "r²SCAN", "starting_structure": "a calculated one from the Materials Project"}, "values": {"plasma_frequency_eV": 2.07, "rms_fermi_velocity_1e5_m_per_s": 4.7, "resistivity_times_mean_free_path_1e-16_ohm_m2": 57.5, "lowest_plasma_frequency_eV": 0.02, "highest_plasma_frequency_eV": 2.54, "resistivity_times_mean_free_path_along_best_axis_1e-16_ohm_m2": 38.3, "resistivity_times_mean_free_path_along_worst_axis_1e-16_ohm_m2": null}, "ground_state": {"method": "r²SCAN", "program": "dft", "energy_above_hull_meV_per_atom": 0, "magnetic_order": "none"}, "notes_on_the_results": {"notes": ["The plasma frequency is 2.54 eV in the ab plane and 0.02 along c, with a root mean square of 2.07. On their own k-mesh, these sums have 0.14 states per eV and atom at the Fermi level.", "The resistivity times λ is 38.3 × 10⁻¹⁶ Ω m² in the ab plane and over 100000 along c, with a harmonic mean of 57.5. A product of over 999 isn't given as a value, since it is only rough, and the k-mesh's noise can make it far too low.", "A plasma frequency under 0.2 eV may be mostly the k-mesh's noise."]}, "run_times": {"this_property": ["r²SCAN single point with band energies, 15 runs (19 atoms, 121 k-points): from 14 s (bands at 35 k-points) to 80 s (bands at 320 k-points) on 16 vCPUs (AMD EPYC), summing to 15 min.", "BoltzTraP2, band interpolation and Boltzmann transport, 6 runs (19 atoms, 5 bands): from 2 s (35 irreducible k-points) to 61 s (3,099 irreducible k-points) on 4 vCPUs (Intel Xeon), summing to 80 s.", "Together these used 4.2 vCPU-hours."]}}